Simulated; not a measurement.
{"formula": "Ca2Ag3Zn", "space_group": "Cm", "property": "orbital make-up of the electronic states", "method": {"name": "r²SCAN, with Löwdin's projections of the states", "program": "our DFT code", "known_error": "In our tests on 61 crystals, our DFT code and VASP agreed within 0.05 eV on a centre and 1 point on a share nine times in ten, but another choice of orbitals often changes a share by 10 to 60% of itself, and typically moves a centre by 0.1 eV, or by 0.3 for an early metal's d and 0.7 for a metal's p."}, "notes": ["Our DFT code projects the states on free atoms' orbitals, made orthogonal by Löwdin's method, and our own script averages over energy, so counts and shares are approximate.", "A shell's centre is the mean energy of the middle 80% of its filled states, over all its element's atoms, and its marks are the means around their 10% and 90% points. Its count includes its share of the bonds, so a formally empty shell has one too.", "In our tests against measurement (in arXiv:1505.05245 and arXiv:2007.11150), r²SCAN put the d states of Zn and Cd 1.6 to 3.2 eV too high.", "Energies are from the Fermi level, and states are counted down to −12 eV, or −17 for Zn 3d. A shell may have gaps between its marks, so its centre is a mean and needn't be a level. Weight in a distant band can pull a mark far out, and the centre too.", "Densities of states are of both spins, and are converged to about 5%, except beside narrow peaks and in dips. Those at the Fermi level are averaged over about 0.1 eV, so beside a steep edge they take in its tail.", "The empty d shell of Ca is projected on for the shares, and not for the counts.", "The d shell of Ca is wide enough to take in part of the neighbours' states, so its weight at the Fermi level can be too high."], "caution": "Some of these results are doubtful; see the notes after them.", "values": {"filled_shells": {"Ag 4d": {"electrons_per_atom": 9.9, "centre_eV": -5.09, "lower_mark_eV": -5.8, "upper_mark_eV": -4.2}, "Zn 3d": {"electrons_per_atom": 10.0, "centre_eV": -7.51, "lower_mark_eV": -7.6, "upper_mark_eV": -7.2}}, "states_at_the_fermi_level_per_eV_per_atom": 0.44, "mean_states_per_eV_per_atom_in_ranges_from_the_fermi_level": {"−1.5 to 0 eV": 0.34, "−0.3 to 0 eV": 0.41, "0 to 0.3 eV": 0.52, "0 to 1.5 eV": 0.54}, "shares_at_the_fermi_level_percent": {"Ca 3d": 33, "Ag 4d": 3, "the rest": 64}, "states_at_the_fermi_level_per_eV_per_atom_of_its_element": {"Ca 3d": 0.43, "Ag 4d": 0.029, "Zn 3d": 0.005}}, "structure": {"cell": {"a": 10.798, "b": 4.631, "c": 7.307, "beta": 132.64}, "sites": [["Ca", "2a", 0, 0, 0], ["Ca", "2a", 0.0986, 0, 0.5952], ["Ag", "2a", 0.3761, 0, 0.1813], ["Ag", "2a", 0.4015, 0, 0.605], ["Ag", "2a", 0.71, 0, 0.3981], ["Zn", "2a", 0.7173, 0, 0.0284]], "relaxed_in": "r²SCAN", "starting_structure": "a calculated one from the Open Quantum Materials Database"}, "ground_state": {"method": "r²SCAN", "program": "our DFT code", "energy_above_hull_meV_per_atom": 0, "magnetic_order": "none"}, "notes_on_the_results": {"notes": ["Within 1.5 eV of the Fermi level the density of states, per eV and atom and averaged over about 0.1 eV, is highest (0.61) at +0.45 eV. Within 1.5 eV of the Fermi level it is lowest (0.28) at the lower end of that range.", "The rest of the states lies in shells that aren't named, such as most elements' outer s, or in no orbital, as between the atoms. At the Fermi level it is so large that the named shells are a poor description. Most metals' empty p shells aren't projected on, so their neighbours' counts and shares take in part of that weight."]}, "run_times": {"this_property": ["Our DFT code, r²SCAN single point with density of states, 2 runs (6 atoms, 9×9×9 k-mesh, 16×16×16 k-mesh for the density of states): 69 to 87 s each on 16 vCPUs (AMD EPYC).", "Of these, the runs added for the analysis of the shells (methods run: r²SCAN) used 18 vCPU-minutes.", "Of these, the runs added for the analysis of the Fermi level (methods run: r²SCAN) used 23 vCPU-minutes.", "A calculation may also rest on runs that weren't added for it."]}}